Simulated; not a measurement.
{"formula": "La2O2(SO4)", "space_group": "C2/c", "property": "point defect", "of": {"defect": "Ca on La's site"}, "method": {"name": "r²SCAN supercell at one k-point, searched from several starting structures in PBEsol, relaxed in VASP, given its energies by single points in our DFT code, corrected for its size, and set against HSE06's band edges", "program": "VASP 6.6.1 for the supercells' structures, with our DFT code for their energies, our DFT code for the band edges and the permittivity, and pydefect 0.10.1 for the correction", "known_error": "Twenty-four acceptors' levels were 0.26 eV from measured ones on average, and mostly too deep; formation energies were 0.5 eV off for Schottky and Frenkel pairs, nearly all in halides, and a like calculation of neutral oxygen vacancies was 0.8 eV off. All those tests but the oxygen vacancies' had VASP's energies for the supercells, and not our DFT code's. The cells weren't relaxed again in our DFT code, which would usually change the energies only slightly."}, "notes": ["Charges from +3 to −1 were calculated, in a supercell of 72 atoms whose images lie 9.6 Å apart. There, at one mean-value k-point, away from Γ, VASP relaxed 14 defect structures with PBEsol, and then, with r²SCAN, the best at each charge that the defect held. A relaxation stops, often at its first step in the second functional, once it is predicted to gain under 4 meV more in the first or 8 meV in the second, and that gain is counted. One that runs out of steps may have up to 50 meV left. The size correction (after Kumagai and Oba) uses a static permittivity of 10.3 to 17.3 by axis.", "This Ca has no valence electron left to give once the defect's charge is −1, so at +1 the further holes are on the host's atoms. Only the nearest neighbours are listed, so longer bonds may be left out. HSE06 often makes so wide a gap too narrow, by a few tenths of an eV or, in the widest, by over 2 eV, so levels may lie further from one edge or both than is given, and one just inside the true gap may be missed. The edges' error also passes into the formation energies of charged states, and of those with a shallow or localised carrier.", "The remaining notes are on the crystal's structure and ground state.", "The gap in r²SCAN is typically 20 to 30% too narrow, by our tests."], "caution": "Some of these results are doubtful; see the notes after them.", "values": {"host_band_gap_eV": 6.79, "stable_charges": [2, 1, -1], "further_charges_may_be_stable": true, "transition_levels": [{"charges": "+2/+1", "above_valence_band_eV": 1.03, "below_conduction_band_eV": 5.76}, {"charges": "+1/-1", "above_valence_band_eV": 1.25, "below_conduction_band_eV": 5.54}], "formation_energy_with_fermi_level_at_valence_band_top_eV": {"+2": -0.66, "+1": 0.37, "-1": 2.87}, "formation_energy_with_fermi_level_in_mid_gap_eV": -0.53, "growth_for_these_energies": {"favours_the_defect": "most", "chemical_potentials_from_elements_at_0_K_eV": {"Ca": -5.34, "La": -7.71}, "in_equilibrium_with": ["O₂ gas at 1000 K and 1 bar", "solid CaO from the Materials Project", "solid CaSO₄ from the Materials Project"]}, "unpaired_electrons": {"+2": 1, "+1": 0, "-1": 0}}, "structure": {"cell": {"a": 14.409, "b": 4.288, "c": 8.389, "beta": 107.05}, "sites": [["La", "8f", 0.1673, 0.0057, 0.0836], ["S", "4e", 0, 0.442, 0.25], ["O", "8f", 0.001, 0.2387, 0.3941], ["O", "8f", 0.0888, 0.3657, 0.7931], ["O", "8f", 0.2473, 0.4869, 0.6236]], "relaxed_in": "r²SCAN", "starting_structure": "a calculated one from the Materials Project"}, "ground_state": {"method": "r²SCAN", "program": "our DFT code", "energy_above_hull_meV_per_atom": 0, "magnetic_order": "none"}, "notes_on_the_results": {"notes": ["Aligned by the mean electrostatic potential, HSE06's valence-band top lies 0.68 eV below r²SCAN's, and its conduction-band bottom 0.79 eV above r²SCAN's, whose gap is 5.33 eV with the supercell's settings. Unless it is said below, a deep level stays put while those edges move, so its depth changes by that edge's shift.", "The formation energies and levels are from single points in our DFT code with r²SCAN, at the same k-point, on the structures that VASP relaxed: the perfect cell's and the defect's at charges of +3, +2, +1 and −1, and also as the trapped hole distorts it. The elements' energies are our DFT code's too, as the chemical potentials are. The structures, the spins, the orbitals that decide which states count and the relaxation that follows a capture are VASP's. So are r²SCAN's own gap and band edges above.", "The level (+1/−1) takes more than one electron at once, but there the charge 0 lies 0.04 eV higher with its hole self-trapped (and its self-interaction taken out), so near that a negative U isn't shown.", "At a charge of −1, it has 8 O at 2.39 to 2.88 Å, where La had 8 O at 2.38 to 2.84 Å. At a charge of +1, it has 8 O at 2.35 to 2.72 Å, where La had 8 O at 2.38 to 2.84 Å, and lies 0.3 Å off the site, and 2 O atoms have moved 0.7 Å off their sites, and two O have formed a bond of 1.52 Å. At a charge of +2, with one unpaired electron and 89% of the atoms' spin on two O, it has 8 O at 2.39 to 2.72 Å, where La had 8 O at 2.38 to 2.84 Å, and lies 0.5 Å off the site, and 2 O atoms have moved 0.8 Å off their sites, and two O have formed a bond of 1.35 Å.", "The following capture's numbers are only for information, and aren't settled, since one of its two states is never stable. At a charge of 0 the defect can capture an electron from the conduction-band bottom, which frees 5.58 eV. The atoms then move, by 3.5 amu^½ Å in mass-weighted distance, and give 1.40 eV to phonons, so the emission peaks at 4.18 eV. Of that relaxation, 0.39 eV is the correction for the cell's size, mostly for the ions' polarisation beyond it. The motion and its forces are only those within the cell. By the forces that set off that motion, the phonons' mean energy is 46 meV, and so the Huang–Rhys factor is 30. That makes the band 0.60 eV wide at half its height in the cold, and 0.71 eV at 300 K. The two states' parabolas cross 3.1 eV up, which is the classical barrier to capture without light. Any error in HSE06's gap passes into these energies. This capture is at the level (0/−1), 1.21 eV above the valence-band top and 5.58 eV below the conduction-band bottom. That isn't among the levels above, since the state at a charge of 0 misses being stable by 0.04 eV where it comes nearest. In that state the hole traps itself. It is shared by two O, which close from 2.96 to 2.54 Å and hold 43% and 39% of its orbital.", "Much of the conduction-band bottom lies on La, whose 4f levels r²SCAN misplaces, so the defect's levels are less sure than usual.", "With the Fermi level at the valence-band top, the formation energy is 1.66 eV at a charge of 0. By these runs that charge is never stable.", "O₂ is taken as no richer than at 1000 K and 1 bar, and all else is at 0 K. With the Fermi level less than 0.33 eV above the valence-band top, or less than 3.93 eV below the conduction-band bottom, its energy is below zero, so it would form until it had pushed the Fermi level back."]}, "run_times": {"this_property": ["Our DFT code, r²SCAN single point, 7 runs: from 9 s (18 atoms, 36 k-points) to 46 s (72 atoms, 1 k-point, spin-polarised, charged cell) on 4 vCPUs, summing to 3.2 min.", "Our DFT code, HSE06 single point with band energies (18 atoms, 30 k-points, bands at 3 k-points): 90 s on 16 vCPUs (AMD EPYC).", "Our DFT code, r²SCAN single point with band energies, 2 runs (18 atoms, 80 k-points): 16 s (bands at 4 k-points) and 18 s (bands at 14 k-points) on 4 vCPUs.", "Our DFT code, r²SCAN DFPT Γ-point phonons, permittivity and Born charges with their ground state (18 atoms, 36 k-points, further k-points of its own for the field's response): 34 s on 16 vCPUs (AMD EPYC).", "pydefect, finite-size charge corrections, 26 runs: 2 to 4 s each on 4 vCPUs, summing to 81 s.", "Its runs, timed or not, include those on the perfect crystal, and any on an element, but not those behind its hull of competing phases."]}}